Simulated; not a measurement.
{"formula": "Au2Zn3", "space_group": "Fdd2", "property": "Bader charges", "method": {"name": "r²SCAN, with Bader's analysis of the density", "program": "our DFT code", "known_error": "In our tests on over 100 crystals, our DFT code's and VASP's mean charges of an element differed by 0.01 e in the median, and by about 0.3 e at most, in perchlorates, where our DFT code's match a calculation with all the electrons."}, "notes": ["A Bader charge is not an oxidation state: in a salt it's usually smaller, and in an alloy it also counts how the atoms share the space.", "Our own script averages the atoms' charges, and gives any maximum of the density on a bond between two like atoms of a non-metal or metalloid to those atoms.", "Electrons between the atoms, as in an electride, count as an atom's unless the density has a maximum there.", "The values leave out spin–orbit coupling."], "structure": {"cell": {"a": 9.281, "b": 13.237, "c": 5.007}, "sites": [["Au", "16b", 0.0327, 0.1963, 0], ["Zn", "8a", 0, 0, 0.0716], ["Zn", "16b", 0.0448, 0.0994, 0.5335]], "relaxed_in": "r²SCAN", "starting_structure": "a calculated one from the Alexandria database"}, "values": {"mean_charges_e": {"Au": -0.66, "Zn": 0.44}, "mean_basin_volumes_Å3": {"Au": 20.1, "Zn": 12.2}}, "ground_state": {"method": "r²SCAN", "program": "our DFT code", "energy_above_hull_meV_per_atom": 36, "magnetic_order": "none"}, "repeats": [{"of": "Bader's analysis", "report": ["The program critic2 divided VASP's r²SCAN density of our DFT code's structure among the atoms by Bader's method.", "Bader charges, in e, as each element's mean: Au −0.66 and Zn +0.44."]}], "notes_on_the_results": {"notes": ["The remaining notes are on the crystal's structure and ground state.", "Another structure of this formula, one from Alexandria in space group Cmcm, lies 36 meV per atom below the crystal."]}, "run_times": {"this_property": ["Our DFT code, r²SCAN single point with Bader charges (10 atoms, 648 k-points): 2.0 min on 4 vCPUs (Intel Xeon)."]}}